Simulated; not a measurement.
{"formula": "Ca4SiN4", "space_group": "P2_1/c", "property": "Seebeck coefficient against doping and temperature", "of": {"carriers": "holes"}, "method": {"name": "Boltzmann equation at a constant relaxation time, on HSE06's bands with spin–orbit coupling, as our own script fitted them to its levels and r²SCAN's", "program": "The DFT code and BoltzTraP2 26.3.1", "known_error": "In our only tests with gaps over 1 eV in r²SCAN, on three oxides and TiCoSb, whose gaps reach 2.2 eV, it fell short of all 14 measured coefficients, typically by a third. Our checks add no k-points between the lines that a note describes, so a value can occasionally be off by several times what they show, above all where many bands cross near an edge, as in a supercell."}, "notes": ["Each mass is that of one parabolic band with as many holes and the same conductivity or Seebeck coefficient.", "The values without an axis are for grains of all orientations side by side. In so low a symmetry the axes are the conductivity's principal ones, which are found anew at each doping and temperature.", "While one sign of carrier conducts, the coefficient depends on how the relaxation time changes with energy, and not on its length. The second set of values has scattering in proportion to the density of states, which in doped crystals missed measurements by more, nearly always falling short, and sometimes had the wrong sign.", "Doping only moves the Fermi level in the static crystal's bands, which is crude at 10²¹ per cm³. Phonon drag and polarons are left out, and whether the crystal can be so doped or so heated isn't calculated.", "The remaining notes are on the crystal's structure and ground state.", "The gap in r²SCAN is typically 20 to 30% too narrow, by our tests."], "caution": "Some of these results are doubtful; see the notes after them.", "structure": {"cell": {"a": 9.138, "b": 5.958, "c": 10.952, "beta": 116.29}, "sites": [["Ca", "4e", 0.0459, 0.0805, 0.3787], ["Ca", "4e", 0.149, 0.0776, 0.154], ["Ca", "4e", 0.3548, 0.6514, 0.2317], ["Ca", "4e", 0.4194, 0.244, 0.4563], ["Si", "4e", 0.233, 0.6464, 0.4516], ["N", "4e", 0.0941, 0.7458, 0.5114], ["N", "4e", 0.1626, 0.0684, 0.8256], ["N", "4e", 0.3001, 0.621, 0.8885], ["N", "4e", 0.3984, 0.5306, 0.6047]], "relaxed_in": "r²SCAN", "starting_structure": "a measured one from the Crystallography Open Database"}, "values": {"net_doping_per_cm3": [1e+18, 1e+19, 1e+20, 1e+21], "seebeck_coefficient_microvolt_per_K": {"300 K": [681, 483, 288, 110], "600 K": [758, 559, 362, 168], "900 K": [801, 602, 404, 208]}, "seebeck_coefficient_with_scattering_by_density_of_states_microvolt_per_K": {"300 K": [607, 409, 217, 63], "600 K": [704, 506, 308, 120], "900 K": [755, 557, 359, 164]}, "seebeck_coefficient_by_axis_microvolt_per_K": {"best conducting": {"300 K": [683, 485, 290, 109], "600 K": [751, 552, 354, 157], "900 K": [786, 587, 389, 190]}, "second": {"300 K": [653, 455, 260, 129], "600 K": [780, 582, 384, 189], "900 K": [824, 626, 428, 232]}, "third": {"300 K": [704, 506, 312, 89], "600 K": [750, 552, 355, 170], "900 K": [810, 612, 414, 224]}}, "conductivity_over_relaxation_time_1e18_per_ohm_m_s": {"300 K": [0.0063, 0.063, 0.61, 4.9], "600 K": [0.0039, 0.039, 0.39, 3.3], "900 K": [0.0027, 0.026, 0.26, 2.3]}, "conductivity_over_relaxation_time_by_axis_1e18_per_ohm_m_s": {"best conducting": {"300 K": [0.011, 0.11, 1.1, 8.8], "600 K": [0.0068, 0.068, 0.66, 5.6], "900 K": [0.0043, 0.043, 0.43, 3.8]}, "second": {"300 K": [0.0041, 0.041, 0.39, 3.5], "600 K": [0.0028, 0.028, 0.28, 2.6], "900 K": [0.0021, 0.021, 0.21, 2.0]}, "third": {"300 K": [0.0038, 0.038, 0.37, 2.5], "600 K": [0.0022, 0.022, 0.21, 1.7], "900 K": [0.0015, 0.015, 0.15, 1.3]}}, "fermi_level_below_the_valence_band_top_eV": {"300 K": [-0.14, -0.08, -0.02, 0.06], "600 K": [-0.35, -0.23, -0.11, 0.02], "900 K": [-0.58, -0.41, -0.23, -0.04]}, "conductivity_mass_in_electron_masses": {"300 K": [4.5, 4.5, 4.6, 5.7], "600 K": [7.2, 7.2, 7.3, 8.5], "900 K": [11, 11, 11, 12]}, "seebeck_mass_in_electron_masses": {"300 K": [4.3, 4.3, 4.3, 4.1], "600 K": [3.9, 3.9, 3.9, 3.6], "900 K": [3.6, 3.6, 3.6, 3.4]}, "highest_power_factor_over_relaxation_time_1e10_W_per_m_K2_s": {"300 K": 7.2, "600 K": 9.5, "900 K": 10}, "doping_at_that_power_factor_per_cm3": {"300 K": 4e+20, "600 K": 8e+20, "900 K": 1e+21}, "seebeck_coefficient_at_that_power_factor_microvolt_per_K": {"300 K": 170, "600 K": 190, "900 K": 208}, "gap_of_these_bands_eV": 2.46}, "ground_state": {"method": "r²SCAN", "program": "dft", "energy_above_hull_meV_per_atom": 0, "magnetic_order": "none"}, "notes_on_the_results": {"notes": ["The bands are r²SCAN's, corrected by a fit to HSE06's own levels at 34 k-points. Near the edges the fit misses a point that is left out of it by about 4 meV, on average.", "The bands have a gap of 2.46 eV, against a gap of 1.85 eV in r²SCAN with spin–orbit coupling.", "Within 0.3 eV of their top, the valence bands have maxima at Γ (one valley), at the zone-boundary point k = (0, 0.5, 0) (one valley, 0.12 eV lower), at Γ (one valley, 0.13 eV lower), at the zone-boundary point k = (0, 0.5, 0.5) (one valley, shared by 2 bands, 0.21 eV lower) and further off at other points. Here k is in the reciprocal axes of the conventional cell. Valleys with a barrier of under 15 meV between them count as one. Where two bands cross, the interpolation can make the crossing look like a valley.", "The sums count the calculated bands' states within 1.2 eV of the band edges, with BoltzTraP2's limit on the Fermi function's argument (fd._FD_XMAX) set to 60. For the second set, our script finds the mean squared velocity at each energy in bins of 0.005 meV, on up to eight randomly shifted k-meshes.", "BoltzTraP2 interpolated the bands from 602 k-points that symmetry leaves distinct, and misses further points near the edges by about 1 meV. The crystal's lattice planes lie up to 9.8 Å apart, so each k-point near a band edge was put on a line of 16 across the zone, at right angles to those planes. As a check, the sums were repeated with lines of half as many, and with a Fourier series that is smoother from one line to the next, each time with other random shifts. That changes the given tables of Seebeck coefficients and conductivities by 3% or less, with a coefficient's size taken as at least 86 μV/K and at most 500.", "The highest power factor is sought among the dopings of 10¹⁷ to 10²¹ per cm³ that give the coefficient the carriers' own sign, and leave the Fermi level within 0.5 eV of the gap. At 900 K it is still rising at one of those limits.", "The remaining notes are on the crystal's structure and ground state.", "Learned potentials relaxed some other structures of this formula and put them higher, and DFT didn't calculate them, so one may still be lower."]}, "run_times": {"this_property": ["r²SCAN+SOC single point with band energies, 5 runs (36 atoms, 24 k-points): from 28 s (bands at 5 k-points) to 1.7 min (bands at 59 k-points) on 16 vCPUs (AMD EPYC), summing to 5.0 min.", "Gaussian-process model of a hybrid's correction to the bands, 3 runs: 2 s each on 4 vCPUs (AMD EPYC), summing to 6 s.", "HSE06+SOC single point with band energies, 5 runs (36 atoms, 9 k-points, bands at 6 k-points, light settings): 94 s to 1.9 min each on 32 vCPUs (AMD EPYC), summing to 8.7 min.", "r²SCAN+SOC single point with band energies, 9 runs (36 atoms, 24 k-points): from 1.9 min to 15 min (both of those: bands at 56 k-points) on 16 vCPUs (Intel Xeon), summing to 43 min.", "BoltzTraP2, band interpolation and Boltzmann transport, 3 runs (36 atoms, 25 bands): from 20 s (304 irreducible k-points) to 24 s (602 irreducible k-points) on 4 vCPUs (AMD EPYC), summing to 67 s.", "BoltzTraP2, band interpolation and search for valleys (36 atoms, 25 bands, 103 irreducible k-points): 3 s on 4 vCPUs (AMD EPYC).", "Together these used 17 vCPU-hours."]}}